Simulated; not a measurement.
{"formula": "CsNa2PSe4", "space_group": "I-42m", "property": "refractive index and optical absorption", "method": {"name": "r²SCAN+rVV10 by independent particles, moved to HSE06's gap, without excitons, local fields, phonons or spin–orbit coupling", "program": "dft", "known_error": "In our tests on 54 crystals with direct gaps over 1.2 eV, it missed the refractive index measured below the gap by 3% on average, while Abbe numbers were about a quarter too high, and absorption near the edge was often only half the measured."}, "notes": ["The onsets share the error of HSE06's gap. In our tests on 150 semiconductors to which it gave 1 to 4 eV, HSE06 missed the measured gap by 0.3 eV on average, and was up to about 1 eV too narrow in ionic ones.", "Coordinates of k are in the reciprocal axes of the conventional cell.", "The remaining notes are on the crystal's structure and ground state.", "The gap in r²SCAN+rVV10 is typically 20 to 30% too narrow, by our tests."], "values": {"refractive_index_at_long_wavelengths": 2.06, "electronic_permittivity": 4.24, "refractive_index_at_589_nm": 2.15, "refractive_index_at_589_nm_by_polarisation": {"across c": 2.16, "along c": 2.13}, "birefringence_at_long_wavelengths": 0.027, "birefringence_at_589_nm": 0.028, "abbe_number": null, "onset_of_direct_absorption_at_1_per_μm_eV": 3.4, "onset_above_band_gap_eV": 0.65, "onset_of_direct_absorption_at_10_per_μm_eV": 4.14, "direct_absorption_at_589_nm_per_μm": 0, "efficiency_of_an_ideal_solar_cell_0.5_μm_thick_by_direct_absorption_percent": 2.3}, "structure": {"cell": {"a": 7.422, "c": 8.812}, "sites": [["Cs", "2a", 0, 0, 0], ["Na", "4d", 0, 0.5, 0.25], ["P", "2b", 0, 0, 0.5], ["Se", "8i", 0.1752, 0.1752, 0.3606]], "relaxed_in": "r²SCAN+rVV10", "starting_structure": "a calculated one from the Alexandria database"}, "ground_state": {"method": "r²SCAN+rVV10", "program": "dft", "energy_above_hull_meV_per_atom": 27, "magnetic_order": "none"}, "notes_on_the_results": {"notes": ["Every transition is moved up by 0.68 eV, which makes the least direct gap 2.75 eV, as in HSE06. That is also its band gap.", "The transition across r²SCAN+rVV10's least direct gap, at the zone-boundary point k = (0, 0, 1), is forbidden or nearly so: its Kane energy 2|p|²/m is under 0.01 eV. The first transition at that point whose mean Kane energy is 1 eV or more lies 2.15 eV higher.", "Direct absorption that is under 1 per μm, but can still matter in a thick piece, begins at the least direct gap of 2.75 eV.", "Some polarisation reaches 1 per μm at 3.27 eV, and at 3.47 eV all of them do, a spread of 0.20 eV. By axis, it is first reached at 3.47 eV across c and 3.27 eV along c.", "Up to 10 eV, the mean ε₂, smoothed by 0.1 eV, has peaks of 5.5 at 5.0 eV, 6.1 at 5.7 eV, 7.7 at 7.6 eV and 6.9 at 8.9 eV.", "The mean index rises by 0.0752 from 656 to 486 nm, for an Abbe number of 15.3, which doesn't count, since the crystal absorbs at or near those wavelengths.", "Sunlight (AM1.5G) offers 3.5 mA/cm² above the band gap of 2.75 eV, of which a film 500 nm thick on a mirror, with no reflection at its front, absorbs 1.0. With only the radiative loss of a perfect absorber with that gap, a film's efficiency would be 2.3%."]}, "run_times": {"this_property": ["HSE06 single point with band energies (8 atoms, 45 k-points, bands at 4 k-points): 22 s on 16 vCPUs (Intel Xeon).", "r²SCAN+rVV10 single point with independent-particle optics (8 atoms, 4×4×4 k-mesh, 91 bands, k·p interpolation between the k-points): 55 s on 4 vCPUs (Intel Xeon).", "r²SCAN+rVV10 single point with independent-particle optics (8 atoms, 4×4×4 k-mesh, 1 k-point for the optics, 16 empty bands): 21 s on 4 vCPUs (Intel Xeon).", "Together these used 11 vCPU-minutes."]}}